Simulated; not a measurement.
{"title": "Co-reactant's ligand exchange, on α-cristobalite SiO₂(101) with 4.9 single silanols per nm²: first RuCpEt(CO)₂ binds at O–H and loses Et as C₂H₆; and in this step H₂O replaces the grafted group's Cp with OH, releasing CpH", "sort": "co-reactant's ligand exchange", "process": "Steps of this sort occur in a co-reactant's half-cycle of atomic layer deposition. These molecules and this surface are one of many combinations that were calculated for comparison, and need not be a working process.", "equation": "O–Ru(C₅H₅)(CO)₂* + H₂O → O–Ru(OH)(CO)₂* + CpH", "notation": "A star marks what is bound to the surface. The atoms before a grafted atom count the surface's hydrogens that its ligands have taken, and it may be bonded to more. Cp is cyclopentadienyl, Et is ethyl and CO is carbonyl.", "surface": "α-cristobalite SiO₂(101) with 4.9 single silanols per nm², carrying the product of O–H* + RuCpEt(CO)₂ → O–Ru(C₅H₅)(CO)₂* + C₂H₆. Its Ru atom is bonded to one O of the face's own", "molecules": ["RuCpEt(CO)₂, dicarbonyl(cyclopentadienyl)(ethyl)ruthenium", "H₂O, water", "CpH, cyclopentadiene"], "method": {"slab": "The slab was cut from the bulk crystal, with two sheets of tetrahedra. Its lowest layers are held at the bulk's places, and their cut bonds are capped with H. Its top was annealed with the learned potential PET-MAD-S 1.6, and r²SCAN+rVV10 then chose among several forms. The cell has r²SCAN+rVV10's own lattice constants. For this record DFT relaxed all but the 40 held atoms of the slab's 126 (RuSi₃₂C₇H₂₀O₆₆), in a periodic cell of 12.86 by 12.86 Å at 99° (1.63 nm²) that is 27.5 Å high.", "dft": "Plane-wave PAW DFT in our DFT code, with a cutoff of 540 eV (around which the plane waves fade out), the Γ point alone, Gaussian smearing of 0.01 eV and a dipole correction. Each gas is one molecule in a box, at the same cutoff. Structures were converged on r²SCAN+rVV10's own forces, to 0.03 eV/Å unless a doubt says otherwise, by our optimiser, in which a learned potential only chooses the next point. Each energy is then a single point with a search for lower electronic states, magnetic ones included. The values in HSE06-D3(BJ), rev-vdW-DF2, RPBE and ωB97M-V are such single points on r²SCAN+rVV10's structures, and not those methods' own minima or saddles. RPBE has no dispersion term, so can put a state that dispersion binds, as it does a large adsorbed molecule, far too high.", "search": "Paths were searched with the potential PET-MAD (PET-MAD-S 1.6, learned from r²SCAN without spin), with D3(BJ) added. From 2 choices of reacting atoms it relaxed 229 poses with the bonds half made, tried to climb from 16 of them to saddles, and drove the bonds from 20 other starts, and found 20 paths, repeats included. A second learned potential made 133 further searches for saddles and relaxed 200 poses of the adsorbed gas. The path that is given began as the second potential's proposal. 7 of the lowest paths were then tried in DFT. The record gives one that runs downhill from the gas if there is one, and otherwise the lowest, preferring those without side reactions. Each saddle has a negative curvature in DFT, and was followed down on both sides. A lower path, or another reaction altogether, may exist. Any barrier between the gas and the path's start wasn't searched for in DFT.", "zero_point_terms": "They are harmonic, from the vibrations of 14 atoms at and around the reacting bonds, with all the others held. Each is for r²SCAN+rVV10's own states, and needn't suit a method whose value is between others.", "warnings": "The optimiser's points go through the program's interface for dynamics, which can warn of a trajectory's energy whenever the search jumps to an unrelated structure. A real change of electronic state at a given structure shows against its single point, and is then listed as a doubt."}, "known_errors": ["This sort of step missed our check against measurements. Against 4 measured apparent activation energies, of silanes with silica's OH and of water with Al–CH₃, with zero-point terms added, r²SCAN+rVV10 was off by 0.27 eV on average (31% of their mean size), and too low in 2. On the same structures the error was 0.26 eV (30%) in HSE06-D3(BJ), 0.28 eV (33%) in rev-vdW-DF2, 0.48 eV (56%) in RPBE. Of 5 differences over 0.3 eV between those cases, r²SCAN+rVV10 had the right sign in 3, and was off by 0.45 eV (55%) on average. One reference was measured in supercritical CO₂, and one is our slope through two measured rates. No barrier of a metal precursor, or on a nitride, was checked. As a rough test of energies, one molecule's ligand exchanges in r²SCAN+rVV10 released this share of a whole cycle's measured heat, which includes the film's condensation: 72% for Al₂O₃.", "In 97 random steps of this kind, searched with one potential, a second search with twice the tries found a path more than 0.1 eV lower, or one with no barrier, in 16, where barriers averaged 0.9 eV. Three slower ones hadn't ended, and neither search can find a mechanism that wasn't among its routes.", "On our structures, mostly of non-metals, VASP's single points repeated 133 of r²SCAN+rVV10's barriers to 0.008 eV on average (1% of their mean size), and 159 reaction energies to 0.012 eV (1%). A finer k-mesh moved such values by under 0.01 eV on average (under 1%), and by 0.17 eV at most.", "Energies are electronic ones, extrapolated to no smearing, with no zero-point, thermal or entropy terms and no spin–orbit coupling. They hold for this slab and coverage, and the slab's size wasn't varied for this case."], "doubts": ["Some of these results are doubtful; see the notes after them."], "reacting_bonds": {"site_and_mechanism": "at the grafted Ru, with the molecule's hydrogen going straight to the C₅H₅", "bonds_to_form": ["H128–C113", "Ru112–O127"], "bonds_to_break": ["O127–H128"], "bonds_free_to_break_or_stay": ["Ru112–C113", "Ru112–C114", "Ru112–C115", "Ru112–C116", "Ru112–C117"]}, "outcome": "One saddle was found on the path. The path's largest rise is from the path's start to the products apart.", "values": [{"quantity": "barrier", "definition": "The energy of the saddle less that of the path's start.", "eV": {"r²SCAN+rVV10": 1.71, "HSE06-D3(BJ)": 1.94, "rev-vdW-DF2": 1.61, "RPBE": 1.44, "ωB97M-V": 2.22}, "agreement": "The slab's 4 methods with dispersion span 0.61 eV, or 36% of r²SCAN+rVV10's value.", "zero_point_term_to_add_eV": {"r²SCAN+rVV10": -0.16}}, {"quantity": "saddle's energy from the gas", "definition": "The energy of the saddle less that of the reactants apart. It's negative where the saddle lies below the gas's level.", "eV": {"r²SCAN+rVV10": 0.98, "HSE06-D3(BJ)": 1.28, "rev-vdW-DF2": 0.98, "RPBE": 1.29, "ωB97M-V": 1.57}, "agreement": "The slab's 4 methods with dispersion agree on the sign, and span 0.59 eV, or 60% of r²SCAN+rVV10's value. RPBE, without dispersion, has the same sign as r²SCAN+rVV10.", "zero_point_term_to_add_eV": {"r²SCAN+rVV10": -0.04}}, {"quantity": "reverse barrier", "definition": "The energy of the saddle less that of the path's end.", "eV": {"r²SCAN+rVV10": 0.42, "HSE06-D3(BJ)": 0.43, "rev-vdW-DF2": 0.39, "RPBE": 0.36, "ωB97M-V": 0.58}, "agreement": "The slab's 4 methods with dispersion span 0.19 eV, or 45% of r²SCAN+rVV10's value.", "zero_point_term_to_add_eV": {"r²SCAN+rVV10": -0.14}}, {"quantity": "largest rise", "definition": "Each method's own largest rise from one state to a later one, between the reactants and the products, among the states that it calculated. In r²SCAN+rVV10 it's from the path's start to the products apart.", "eV": {"r²SCAN+rVV10": 3.13, "HSE06-D3(BJ)": 3.13, "rev-vdW-DF2": 2.89, "RPBE": 1.81, "ωB97M-V": 3.36}, "agreement": "The slab's 4 methods with dispersion span 0.47 eV, or 15% of r²SCAN+rVV10's value.", "zero_point_term_to_add_eV": {"r²SCAN+rVV10": -0.12}}, {"quantity": "adsorption energy", "definition": "The energy of the path's start less that of the reactants apart. It's negative where the gas binds, before it reacts. Only places near the reacting sites were searched.", "eV": {"r²SCAN+rVV10": -0.74, "HSE06-D3(BJ)": -0.66, "rev-vdW-DF2": -0.63, "RPBE": -0.16, "ωB97M-V": -0.65}, "agreement": "The slab's 4 methods with dispersion agree on the sign, and span 0.11 eV, or 15% of r²SCAN+rVV10's value. RPBE, without dispersion, has the same sign as r²SCAN+rVV10.", "zero_point_term_to_add_eV": {"r²SCAN+rVV10": 0.12}}, {"quantity": "reaction energy", "definition": "The energy of the products apart less that of the reactants apart. It's negative where the step releases energy. The surface after was relaxed from this path's end, and may not be in its lowest form.", "eV": {"r²SCAN+rVV10": 2.39, "HSE06-D3(BJ)": 2.46, "rev-vdW-DF2": 2.26, "RPBE": 1.65, "ωB97M-V": 2.72}, "agreement": "The slab's 4 methods with dispersion agree on the sign, and span 0.46 eV, or 19% of r²SCAN+rVV10's value. RPBE, without dispersion, has the same sign as r²SCAN+rVV10.", "zero_point_term_to_add_eV": {"r²SCAN+rVV10": 0.0}}, {"quantity": "reaction energy to the lowest product found", "definition": "The same equation's energy, to the lowest product of a separate search over sites and conformers, which a learned potential proposed and DFT relaxed. No path to that product was calculated. This case's series take this value. Its route or site, before it relaxed: at the grafted Ru, with the molecule's hydrogen going straight to the C₅H₅. In it Ru112 is bonded to C123, C125, O98, O127 and O105; O127 is bonded to H129 and Ru112.", "eV": {"r²SCAN+rVV10": 1.51, "HSE06-D3(BJ)": 1.6, "rev-vdW-DF2": 1.5, "RPBE": 1.17, "ωB97M-V": 1.69}, "agreement": "The slab's 4 methods with dispersion agree on the sign, and span 0.19 eV, or 13% of r²SCAN+rVV10's value. RPBE, without dispersion, has the same sign as r²SCAN+rVV10."}, {"quantity": "reaction energy before anything leaves", "definition": "The energy of the path's end less that of the reactants apart.", "eV": {"r²SCAN+rVV10": 0.56, "HSE06-D3(BJ)": 0.85, "rev-vdW-DF2": 0.59, "RPBE": 0.92, "ωB97M-V": 0.99}, "agreement": "The slab's 4 methods with dispersion agree on the sign, and span 0.43 eV, or 77% of r²SCAN+rVV10's value. RPBE, without dispersion, has the same sign as r²SCAN+rVV10.", "zero_point_term_to_add_eV": {"r²SCAN+rVV10": 0.11}}, {"quantity": "desorption energy of what leaves", "definition": "The energy of the products apart less that of the path's end. It includes the surface's relaxation afterwards, and no barrier to it was searched for.", "eV": {"r²SCAN+rVV10": 1.83, "HSE06-D3(BJ)": 1.62, "rev-vdW-DF2": 1.67, "RPBE": 0.73, "ωB97M-V": 1.73}, "agreement": "The slab's 4 methods with dispersion agree on the sign, and span 0.21 eV, or 11% of r²SCAN+rVV10's value. RPBE, without dispersion, has the same sign as r²SCAN+rVV10.", "zero_point_term_to_add_eV": {"r²SCAN+rVV10": -0.1}}], "rate_constants": {"about": "log₁₀ of rates in s⁻¹ over one saddle at one site, by harmonic transition-state theory. Each takes its method's energies, and r²SCAN+rVV10's quantum vibrations of the atoms that the zero-point terms cover, with those under 50 cm⁻¹ raised to that. The spread is that of the methods with dispersion. It isn't the whole error, since tunnelling, other paths, anharmonic motion and the other atoms' entropy are left out. None is given where a barrier is too low for the theory, or from a molecule that the method binds by under 3kT. They haven't been checked against measurements, and aren't rates of growth or etching.", "tables": [{"of": "From the gas over the saddle. It's for a free site and an ideal gas at 1 Torr, and holds while adsorbed molecules mostly desorb again. None is given where they would mostly fill the site. The products lie above this saddle, so the whole step can be far slower.", "rates": [{"celsius": 100, "log10_per_second": {"r²SCAN+rVV10": -10.4, "HSE06-D3(BJ)": -14.5, "rev-vdW-DF2": -10.5, "RPBE": -14.6, "ωB97M-V": -18.4}, "spread_in_decades": 8.0}, {"celsius": 200, "log10_per_second": {"r²SCAN+rVV10": -7.8, "HSE06-D3(BJ)": -11.0, "rev-vdW-DF2": -7.9, "RPBE": -11.1, "ωB97M-V": -14.1}, "spread_in_decades": 6.3}, {"celsius": 300, "log10_per_second": {"r²SCAN+rVV10": -6.1, "HSE06-D3(BJ)": -8.7, "rev-vdW-DF2": -6.1, "RPBE": -8.8, "ωB97M-V": -11.3}, "spread_in_decades": 5.2}, {"celsius": 400, "log10_per_second": {"r²SCAN+rVV10": -4.8, "HSE06-D3(BJ)": -7.1, "rev-vdW-DF2": -4.9, "RPBE": -7.1, "ωB97M-V": -9.3}, "spread_in_decades": 4.5}]}, {"of": "From the path's start over the saddle. The molecule can desorb instead, so this doesn't rank gases by how readily they react. The products lie above this saddle, so the whole step can be far slower.", "rates": [{"celsius": 100, "log10_per_second": {"r²SCAN+rVV10": -8.1, "HSE06-D3(BJ)": -11.2, "rev-vdW-DF2": -6.8, "RPBE": null, "ωB97M-V": -14.9}, "spread_in_decades": 8.1}, {"celsius": 200, "log10_per_second": {"r²SCAN+rVV10": -3.6, "HSE06-D3(BJ)": -6.1, "rev-vdW-DF2": -2.6, "RPBE": null, "ωB97M-V": -9.0}, "spread_in_decades": 6.4}, {"celsius": 300, "log10_per_second": {"r²SCAN+rVV10": -0.7, "HSE06-D3(BJ)": -2.8, "rev-vdW-DF2": 0.1, "RPBE": null, "ωB97M-V": -5.2}, "spread_in_decades": 5.3}, {"celsius": 400, "log10_per_second": {"r²SCAN+rVV10": 1.3, "HSE06-D3(BJ)": -0.4, "rev-vdW-DF2": 2.1, "RPBE": null, "ωB97M-V": -2.5}, "spread_in_decades": 4.6}]}, {"of": "Backwards from the path's end over the saddle. The molecule can desorb instead, so this doesn't rank gases by how readily they react.", "rates": [{"celsius": 100, "log10_per_second": {"r²SCAN+rVV10": 9.2, "HSE06-D3(BJ)": 8.9, "rev-vdW-DF2": 9.5, "RPBE": 9.9, "ωB97M-V": 6.9}, "spread_in_decades": 2.6}, {"celsius": 200, "log10_per_second": {"r²SCAN+rVV10": 10.0, "HSE06-D3(BJ)": 9.8, "rev-vdW-DF2": 10.2, "RPBE": 10.6, "ωB97M-V": 8.2}, "spread_in_decades": 2.0}, {"celsius": 300, "log10_per_second": {"r²SCAN+rVV10": 10.6, "HSE06-D3(BJ)": 10.4, "rev-vdW-DF2": 10.8, "RPBE": 11.0, "ωB97M-V": 9.1}, "spread_in_decades": 1.7}, {"celsius": 400, "log10_per_second": {"r²SCAN+rVV10": 11.0, "HSE06-D3(BJ)": 10.8, "rev-vdW-DF2": 11.1, "RPBE": 11.4, "ωB97M-V": 9.7}, "spread_in_decades": 1.4}]}]}, "states": {"about": "All of these are r²SCAN+rVV10's, unless a key names another method. An atom's number is its place in the cell, and a bonded neighbour is any atom within about 1.3 times the sum of the covalent radii, which at a saddle can be a mere contact. Energies count from the surface before the step, with any arriving gas far away. An imaginary wavenumber is from DFT's curvature along a direction that the optimiser's model gave, so its size is a lower limit. Stiff vibrations are the harmonic ones above 1300 cm⁻¹, of the atoms around the reacting bonds alone. A slab's gap and edges are those of the whole thin slab at its k-points, surface states and underside included, so they aren't the material's own. Where a molecule has no bound empty level, its LUMO is a state of its box. The dipole is the whole cell's, and is positive where its positive end is on top.", "in_order": [{"state": "the surface before the step", "is": "a minimum", "lengths_Å": {"Ru112–C113": 2.2, "Ru112–C114": 2.21, "Ru112–C115": 2.28, "Ru112–C116": 2.31, "Ru112–C117": 2.27}, "bonded_neighbours_Å": {"Ru112": "C123 1.86, C125 1.87, C113 2.20, C114 2.21, C117 2.27, C115 2.28, C116 2.31, O98 2.08", "C113": "H118 1.08, C114 1.42, C117 1.44, Ru112 2.20", "C114": "H119 1.08, C113 1.42, C115 1.44, Ru112 2.21", "C115": "H120 1.08, C116 1.42, C114 1.44, Ru112 2.28", "C116": "H121 1.08, C117 1.42, C115 1.42, Ru112 2.31", "C117": "H122 1.08, C116 1.42, C113 1.44, Ru112 2.27"}, "bader_charges_e": {"Ru112": 1.03, "C113": -0.1, "C114": -0.1, "C115": -0.11, "C116": -0.07, "C117": -0.12}, "gap_eV": {"r²SCAN+rVV10": 3.48, "HSE06-D3(BJ)": 4.64}, "band_edges_from_the_vacuum_eV": {"r²SCAN+rVV10": {"highest_filled": -5.91, "lowest_empty": -2.43}, "HSE06-D3(BJ)": {"highest_filled": -6.51, "lowest_empty": -1.87}}, "dipole_e_Å": 0.72}, {"state": "the arriving gas", "is": "a molecule of H₂O", "lengths_Å": {"O127–H128": 0.96}, "stiff_vibrations_per_cm": [1642, 3811, 3913], "bonded_neighbours_Å": {"O127": "H128 0.96, H129 0.96", "H128": "O127 0.96"}, "bader_charges_e": {"O127": -1.13, "H128": 0.57}, "homo_lumo_gap_eV": {"r²SCAN+rVV10": 7.22, "HSE06-D3(BJ)": 7.97}}, {"state": "the path's start", "is": "a minimum", "energy_eV": -0.74, "lengths_Å": {"H128–C113": 3.9, "Ru112–O127": 3.48, "O127–H128": 0.96, "Ru112–C113": 2.28, "Ru112–C114": 2.21, "Ru112–C115": 2.21, "Ru112–C116": 2.27, "Ru112–C117": 2.29}, "bonded_neighbours_Å": {"Ru112": "C125 1.86, C123 1.87, C114 2.21, C115 2.21, C116 2.27, C113 2.28, C117 2.29, O98 2.09", "C113": "H118 1.08, C117 1.41, C114 1.44, Ru112 2.28", "C114": "H119 1.08, C115 1.42, C113 1.44, Ru112 2.21", "C115": "H120 1.08, C114 1.42, C116 1.43, Ru112 2.21", "C116": "H121 1.08, C117 1.42, C115 1.43, Ru112 2.27", "C117": "H122 1.08, C113 1.41, C116 1.42, Ru112 2.29", "O127": "H128 0.96, H129 0.99", "H128": "O127 0.96"}, "bader_charges_e": {"Ru112": 1.04, "C113": -0.11, "C114": -0.11, "C115": -0.09, "C116": -0.12, "C117": -0.08, "O127": -1.24, "H128": 0.6, "sum over the atoms from the gas": 0.0}, "gap_eV": {"r²SCAN+rVV10": 3.3, "HSE06-D3(BJ)": 4.47}, "dipole_e_Å": 0.67}, {"state": "the saddle", "is": "a saddle", "energy_eV": 0.98, "lengths_Å": {"H128–C113": 1.29, "Ru112–O127": 2.07, "O127–H128": 1.32, "Ru112–C113": 3.03, "Ru112–C114": 2.42, "Ru112–C115": 2.27, "Ru112–C116": 2.72, "Ru112–C117": 3.18}, "angles_deg": {"O127–H128–C113": 148, "Ru112–C113–H128": 58, "H128–O127–Ru112": 97, "C113–Ru112–O127": 55, "C114–Ru112–O127": 80, "C115–Ru112–O127": 105, "C116–Ru112–O127": 89, "C117–Ru112–O127": 64}, "imaginary_wavenumber_per_cm": 986, "bonded_neighbours_Å": {"Ru112": "C123 1.80, C125 1.88, C115 2.27, C114 2.42, O98 1.98, O127 2.07", "C113": "H118 1.09, H128 1.29, C117 1.44, C114 1.47", "C114": "H119 1.08, C115 1.41, C113 1.47, Ru112 2.42", "C115": "H120 1.08, C114 1.41, C116 1.44, Ru112 2.27", "C116": "H121 1.08, C117 1.38, C115 1.44", "C117": "H122 1.08, C116 1.38, C113 1.44", "O127": "H129 0.97, Ru112 2.07", "H128": "C113 1.29"}, "bader_charges_e": {"Ru112": 1.23, "C113": -0.15, "C114": -0.1, "C115": -0.11, "C116": -0.1, "C117": -0.02, "O127": -1.14, "H128": 0.4}, "gap_eV": {"r²SCAN+rVV10": 2.5, "HSE06-D3(BJ)": 3.46}, "dipole_e_Å": 0.75}, {"state": "the path's end", "is": "a minimum", "energy_eV": 0.56, "lengths_Å": {"H128–C113": 1.09, "Ru112–O127": 2.03, "O127–H128": 2.1, "Ru112–C113": 3.02, "Ru112–C114": 2.28, "Ru112–C115": 2.23, "Ru112–C116": 2.72, "Ru112–C117": 3.09}, "bonded_neighbours_Å": {"Ru112": "C123 1.80, C125 1.91, C115 2.23, C114 2.28, O98 1.98, O127 2.03", "C113": "H128 1.09, H118 1.10, C117 1.49, C114 1.51", "C114": "H119 1.08, C115 1.40, C113 1.51, Ru112 2.28", "C115": "H120 1.08, C114 1.40, C116 1.47, Ru112 2.23", "C116": "H121 1.08, C117 1.35, C115 1.47", "C117": "H122 1.08, C116 1.35, C113 1.49", "O127": "H129 0.97, Ru112 2.03", "H128": "C113 1.09"}, "bader_charges_e": {"Ru112": 1.27, "C113": 0.04, "C114": -0.09, "C115": -0.1, "C116": -0.07, "C117": -0.03, "O127": -1.13, "H128": 0.11}, "gap_eV": {"r²SCAN+rVV10": 2.94, "HSE06-D3(BJ)": 4.03}, "dipole_e_Å": 0.86}, {"state": "the surface after the step", "is": "a minimum", "lengths_Å": {"Ru112–O127": 1.93}, "stiff_vibrations_per_cm": [3683], "bonded_neighbours_Å": {"Ru112": "C123 1.79, C125 1.89, O98 1.91, O127 1.93", "O127": "H129 0.97, Ru112 1.93"}, "bader_charges_e": {"Ru112": 1.29, "O127": -1.12}, "gap_eV": {"r²SCAN+rVV10": 1.88, "HSE06-D3(BJ)": 3.13}, "band_edges_from_the_vacuum_eV": {"r²SCAN+rVV10": {"highest_filled": -6.36, "lowest_empty": -4.48}, "HSE06-D3(BJ)": {"highest_filled": -7.08, "lowest_empty": -3.95}}, "dipole_e_Å": 0.31}, {"state": "the leaving gas", "is": "a molecule of C₅H₆", "lengths_Å": {"H128–C113": 1.1}, "bonded_neighbours_Å": {"C113": "H128 1.10, H118 1.10, C114 1.50, C117 1.50", "C114": "H119 1.08, C115 1.35, C113 1.50", "C115": "H120 1.08, C114 1.35, C116 1.46", "C116": "H121 1.08, C117 1.35, C115 1.46", "C117": "H122 1.08, C116 1.35, C113 1.50", "H128": "C113 1.10"}, "bader_charges_e": {"C113": 0.02, "C114": -0.05, "C115": -0.04, "C116": -0.04, "C117": -0.05, "H128": 0.03}, "homo_lumo_gap_eV": {"r²SCAN+rVV10": 4.15, "HSE06-D3(BJ)": 5.0}}]}, "structures": {"about": "Positions in Å of the reacting groups and the atoms that hold them, with the vacuum along +z. The slab is periodic in its plane, so two bonded atoms may be printed a cell apart. The minima and saddles are r²SCAN+rVV10's.", "the path's start": "Ru112 0.29 10.34 15.65; C113 0.35 11.91 17.29; C114 -0.32 10.72 17.74; C115 -1.49 10.55 16.94; C116 -1.55 11.62 15.99; C117 -0.41 12.44 16.22; H118 1.27 12.32 17.66; H119 -0.01 10.09 18.55; H120 -2.21 9.75 17.03; H121 -2.31 11.77 15.25; H122 -0.12 13.30 15.62; O127 2.52 12.98 15.29; H128 3.47 12.86 15.16; H129 2.12 12.28 14.73", "the saddle": "Ru112 1.09 11.00 15.53; C113 1.20 12.96 17.83; C114 0.97 11.51 17.89; C115 -0.29 11.22 17.31; C116 -0.82 12.46 16.80; C117 0.02 13.49 17.18; H118 1.70 13.48 18.64; H119 1.54 10.82 18.49; H120 -0.86 10.31 17.45; H121 -1.75 12.56 16.26; H122 -0.12 14.53 16.94; O127 2.34 12.65 15.61; H128 2.02 13.04 16.84; H129 3.25 12.45 15.34", "the path's end": "Ru112 0.99 11.16 15.56; C113 0.41 13.29 17.61; C114 0.61 11.80 17.71; C115 -0.53 11.17 17.19; C116 -1.34 12.19 16.51; C117 -0.79 13.41 16.73; H118 0.19 13.71 18.61; H119 1.27 11.35 18.43; H120 -0.89 10.19 17.45; H121 -2.23 11.99 15.93; H122 -1.16 14.34 16.34; O127 2.15 12.82 15.60; H128 1.28 13.83 17.23; H129 2.89 12.61 15.01"}, "notes_on_the_results": {"doubts": ["This path's product lies 0.9 eV above the lowest that was found in r²SCAN+rVV10, so the rise to it is this path's alone, and the step's may be far lower."]}, "run_times": ["search for the lowest product with the learned potential PET-MAD and D3(BJ), 2 runs (129 to 134 atoms): 436 to 513 s each on 16 vCPUs (AMD EPYC).", "first guesses at the step's saddles with the learned potential PET-MAD and D3(BJ), 3 runs (129 to 134 atoms): 388 to 465 s each on 16 vCPUs (AMD EPYC).", "relaxations with a learned potential, and not DFT, 3 runs (118 to 129 atoms): 28 to 83 s each on one shared H100.", "checks of the proposed structures with the learned potential PET-MAD and D3(BJ), 3 runs (129 to 134 atoms): 57 to 443 s each on 8 vCPUs (AMD EPYC).", "r²SCAN+rVV10 relaxation in our DFT code, with the learned potential PET-MAD choosing the steps, 17 runs (112 to 129 atoms): 32 to 694 s each on 16 vCPUs (AMD EPYC, AMD EPYC 9755, Intel Xeon).", "r²SCAN+rVV10 single point in our DFT code, with a search for lower electronic states, 17 runs (112 to 129 atoms): 43 to 529 s each on 16 vCPUs (AMD EPYC, AMD EPYC 9755, Intel Xeon).", "r²SCAN+rVV10 relaxation of a molecule in our DFT code, with the learned potential PET-MAD choosing the steps, 4 runs (3 to 22 atoms): 12 to 80 s each on 8 vCPUs (AMD EPYC, Intel Xeon).", "r²SCAN+rVV10 single point of a molecule in our DFT code, with a search for lower electronic states, 4 runs (3 to 22 atoms): 15 to 123 s each on 8 vCPUs (AMD EPYC, Intel Xeon).", "search for the step's paths with the learned potential PET-MAD and D3(BJ) (129 atoms): 7,981 s on 16 vCPUs (AMD EPYC).", "searches for saddles and their ends with a learned potential, and not DFT, 3 runs (129 atoms): 13 to 144 s each on one shared H100.", "turning groups about their bonds, with no energies: 3 s on 4 vCPUs (AMD EPYC).", "r²SCAN+rVV10 search for saddles and their ends in our DFT code, with the learned potential PET-MAD choosing the steps (129 atoms): 1,351 s on 16 vCPUs (AMD EPYC).", "rev-vdW-DF2 single point in our DFT code, with a search for lower electronic states, 2 runs (118 to 126 atoms): 61 to 117 s each on 16 vCPUs (Intel Xeon).", "RPBE single point in our DFT code, with a search for lower electronic states, 2 runs (118 to 126 atoms): 30 to 45 s each on 16 vCPUs (AMD EPYC, Intel Xeon).", "HSE06-D3(BJ) single point in our DFT code, with a search for lower electronic states, 2 runs (118 to 126 atoms): 211 to 323 s each on 16 vCPUs (AMD EPYC, Intel Xeon).", "ωB97M-V single point in our DFT code, with a search for lower electronic states, 2 runs (118 to 126 atoms): 1,397 to 1,477 s each on 16 vCPUs (Intel Xeon).", "rev-vdW-DF2 single point of a molecule in our DFT code, with a search for lower electronic states, 2 runs (3 to 11 atoms): 11 to 26 s each on 8 vCPUs (AMD EPYC, Intel Xeon).", "RPBE single point of a molecule in our DFT code, with a search for lower electronic states, 2 runs (3 to 11 atoms): 6 to 12 s each on 8 vCPUs (AMD EPYC, Intel Xeon).", "HSE06-D3(BJ) single point of a molecule in our DFT code, with a search for lower electronic states, 2 runs (3 to 11 atoms): 12 to 32 s each on 8 vCPUs (AMD EPYC, Intel Xeon).", "ωB97M-V single point of a molecule in our DFT code, with a search for lower electronic states, 2 runs (3 to 11 atoms): 34 to 106 s each on 8 vCPUs (AMD EPYC, Intel Xeon).", "rev-vdW-DF2 single points on 4 structures in our DFT code, with a search for lower electronic states (129 atoms): 286 s on 16 vCPUs (Intel Xeon).", "RPBE single points on 4 structures in our DFT code, with a search for lower electronic states (129 atoms): 162 s on 16 vCPUs (AMD EPYC).", "HSE06-D3(BJ) single points on 4 structures in our DFT code, with a search for lower electronic states (129 atoms): 1,043 s on 16 vCPUs (AMD EPYC).", "ωB97M-V single points on 4 structures in our DFT code, with a search for lower electronic states (129 atoms): 7,437 s on 16 vCPUs (Intel Xeon).", "r²SCAN+rVV10 force constants by finite differences in our DFT code, 5 runs (118 to 129 atoms): 163 to 2,074 s each on 16 vCPUs (AMD EPYC, Intel Xeon).", "r²SCAN+rVV10 force constants by finite differences in our DFT code, 2 runs (3 to 11 atoms): 35 to 244 s each on 8 vCPUs (AMD EPYC, Intel Xeon)."]}